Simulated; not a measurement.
{"formula": "Zr4PdSn", "space_group": "P4/mcc", "property": "Mössbauer parameters", "of": {"nucleus": "119Sn"}, "method": {"name": "r²SCAN", "program": "dft", "known_error": "In our tests its isomer shifts missed 27 measured ones by 0.12 mm/s on average, and its splittings were typically a quarter off, and too large for tin(II)."}, "notes": ["The parameters are for atoms at rest. Velocities are for the γ ray of 23.87 keV. The splitting has the sign of eQVzz, for the excited level's tabulated quadrupole moment Q of −132 mb (Stone, IAEA, INDC(NDS)-0833, 2021).", "The isomer shift is against CaSnO₃ or SnO₂, from the density at the nucleus by a straight line that is fitted to the measured shifts of 27 sites. How well it ranks similar crystals hasn't been tested.", "Spin–orbit coupling is left out, which can move the gradients at and beside Sn. In our tests it moved some heavy elements' by next to nothing, and Bi's in Bi₂Se₃ by over half."], "structure": {"cell": {"a": 6.806, "c": 5.611}, "sites": [["Zr", "8m", 0.1455, 0.3361, 0], ["Pd", "2a", 0, 0, 0.25], ["Sn", "2c", 0.5, 0.5, 0.25]], "relaxed_in": "r²SCAN", "starting_structure": "a calculated one from the Alexandria database"}, "values": {"sites": {"Sn": {"isomer_shift_mm_per_s": 1.71, "quadrupole_splitting_mm_per_s": -1.54, "Vzz_1e21_V_per_m2": 18.6, "asymmetry": 0, "Vzz_axis": "along c (towards a neighbouring Sn)"}}}, "ground_state": {"method": "r²SCAN", "program": "dft", "energy_above_hull_meV_per_atom": 79, "magnetic_order": "none"}, "notes_on_the_results": {"notes": ["By Löwdin's projections, Sn's valence shell holds 1.28 s and 3.17 p electrons, of which the p orbital along the axis of Vzz holds 0.85 electrons, and the two across it 1.16 each on average. These counts move charge from anions to cations, so they compare only between sites with like neighbours, and to about 0.03 electron. In our tests such counts followed large changes of a gradient, but not always those of about 10%. In a few test crystals an s electron was worth about +3.6 mm/s of shift, and a p electron −0.4."]}, "run_times": {"this_property": ["r²SCAN single point with electric field gradients (12 atoms, 700 k-points): 18 s on 16 vCPUs (Intel Xeon).", "r²SCAN single point with electric field gradients (12 atoms, 350 k-points): 42 s on 4 vCPUs (Intel Xeon).", "r²SCAN single point (12 atoms, 350 k-points): 52 s on 4 vCPUs (Intel Xeon).", "Together these used 11 vCPU-minutes."]}}